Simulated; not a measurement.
{"formula": "Mn2Pd4GaSb", "space_group": "R-3m", "property": "Mössbauer parameters", "of": {"nucleus": "121Sb"}, "method": {"name": "r²SCAN", "program": "dft", "known_error": "In our tests its isomer shifts missed 16 measured ones by 0.5 mm/s on average, and its quadrupole couplings missed 83 measured ones of various elements, three of them Sb's, by 10% in the median."}, "notes": ["The parameters are for atoms at rest. Velocities are for the γ ray of 37.13 keV. The coupling is eQVzz, for the ground level's tabulated quadrupole moment Q of −543 mb (Stone, IAEA, INDC(NDS)-0833, 2021).", "The hyperfine field rests on the calculated magnetic order, leaves out its orbital and dipolar parts, and isn't given as a value. At Sb in Pd₂MnSb it was 15% too large (Phys. Rev. C 13, OSTI 7362589).", "The isomer shift is against InSb, from the density at the nucleus by a straight line that is fitted to the measured shifts of 16 sites. In our tests that line put InSb itself at +0.47 mm/s, and not at zero. How well it ranks similar crystals hasn't been tested.", "Spin–orbit coupling is left out, which can move the gradients at and beside Sb. In our tests it moved some heavy elements' by next to nothing, and Bi's in Bi₂Se₃ by over half.", "The gradients are those of the magnetic state, whose order, uneven filling of the orbitals or slight distortion can give a site a gradient or an asymmetry that the structure's symmetry forbids.", "The remaining notes are on the crystal's structure and ground state.", "r²SCAN can give a metal moments that are too large, or that the real one lacks, and can choose the wrong order."], "caution": "Some of these results are doubtful; see the notes after them.", "values": {"sites": {"Sb": {"isomer_shift_mm_per_s": 1.76, "quadrupole_coupling_mm_per_s": -1.04, "Vzz_1e21_V_per_m2": 2.38, "asymmetry": 0, "Vzz_axis": "along c (towards a neighbouring Pd)", "contact_hyperfine_field_T": null}}}, "structure": {"cell": {"a": 4.445, "c": 21.975}, "sites": [["Mn", "6c", 0, 0, 0.2513], ["Pd", "6c", 0, 0, 0.1178], ["Pd", "6c", 0, 0, 0.371], ["Ga", "3a", 0, 0, 0], ["Sb", "3b", 0, 0, 0.5]], "relaxed_in": "r²SCAN", "starting_structure": "a calculated one, made by putting other elements into a structure from the Materials Project or the Crystallography Open Database and relaxing it with the learned potential PET-OMat"}, "ground_state": {"method": "r²SCAN", "program": "dft", "energy_above_hull_meV_per_atom": 44, "magnetic_order": "ferromagnetic"}, "notes_on_the_results": {"notes": ["At Sb, a coarser mesh of k-points changes the quadrupole coupling by 0.07 mm/s.", "At Sb the calculation gives a contact hyperfine field of +36.6 T, counted as positive along the crystal's net spin moment.", "By Löwdin's projections, Sb's valence shell holds 1.61 s and 3.75 p electrons, of which the p orbital along the axis of Vzz holds 1.23 electrons, and the two across it 1.26 each on average. These counts move charge from anions to cations, so they compare only between sites with like neighbours, and to about 0.03 electron. In our tests an imbalance of under 0.2 electron followed the gradient poorly. In a few test crystals an s electron was worth about −19 mm/s of shift, and a p electron +1."]}, "run_times": {"this_property": ["r²SCAN single point with electric field gradients, 2 runs (8 atoms, spin-polarised): 31 s (1,372 k-points) and 63 s (2,916 k-points) on 16 vCPUs (AMD EPYC).", "r²SCAN single point (8 atoms, 864 k-points, spin-polarised): 28 s on 16 vCPUs (AMD EPYC).", "Together these used 33 vCPU-minutes."]}}